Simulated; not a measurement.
{"material": "amorphous SiO₂/largely crystalline HfO₂ with an oxide layer of 75% Tl and 25% Lu", "family": "dipole layers between amorphous silica and largely crystalline hafnia", "design": {"dopant": "Tl", "codopant": "Lu", "share": 25}, "added_cations_1e14_per_cm2": {"Lu": 1.81, "Tl": 5.44}, "method": "Learned potentials made this structure. NEP89 quenched the two films, and PET-MAD relaxed them, and then, with every mass set to 25 u, melted the middle of the stack at 5000 K, held it at 3200 K for 4.5 ps, cooled it to 1400 K in 9 ps and then to 100 K, and relaxed it. r²SCAN at 500 eV (PAW, Γ point, dipole correction) then relaxed it for up to 12 steps, towards 0.12 eV/Å. Atoms tagged 0 stayed where the potentials put them, and those tagged 2 moved as one body. The undoped stacks' and crystalline oxides' values were calculated beforehand in the DFT code, with the same PAW files. A threshold shift is the vacuum step of a blank, which is the same stack with a layer of HfO₂, less this stack's.", "check_against_measurements": "This method missed its check: for six elements, differences between mean shifts were 0.32 V off, where 0.25 was allowed and predicting no change gives 0.44. That supports a large change's direction, and not its size. The other quantities are unchecked. No measured shift was compared for Lu. No measured shift was compared for Tl.", "limits": "There is no silicon channel, gate metal or fixed charge, and the layer was put at the interface by hand. The potentials have no explicit long-range electrostatics. PET-MAD's energies favour large dipoles more than r²SCAN's do, so it probably exaggerates differences between layers. The slab's free faces can set its gap. The melt's height is fixed by an assumed volume for each oxide, which the added thickness mostly repeats.", "note": "This is one small glass. Its step scatters from glass to glass by 0.6 to 1.2 V, depending on the layer, so only the mean of many is a prediction. A state's shares are as the DFT code divides it among the atoms, and another division would give other shares.", "zero_of_the_shifts": "The blank only adds HfO₂ to HfO₂, which should shift nothing, yet its vacuum step lies 0.26 ± 0.05 V from that of the stack with no layer, for an unknown cause. So the zero of these shifts is unsure by about that much, and those from the blank were mostly more negative than the measured ones.", "threshold_shift_of_all_cells_V": {"mean": -0.872, "standard_error": 0.071, "cells": 125, "mean_from_the_stack_with_no_layer": -0.607}, "r2SCAN": {"vacuum_step_hafnia_less_silica_eV": -1.041, "slab_gap_eV": 3.284, "highest_filled_state_shares": {"Si": 0.01, "O": 0.62, "Hf": 0.02, "Tl": 0.33, "Lu": 0.01}, "lowest_empty_state_shares": {"Si": 0.01, "O": 0.31, "Hf": 0.04, "Tl": 0.63, "Lu": 0.01}, "threshold_shift_V": -0.499, "largest_force_left_eV_per_angstrom": 0.354, "dopants": {"Lu": {"effective_coordination_number": 4.49, "oxygen_bond_angstrom": 2.168, "share_of_its_oxygens_on_Si": 0.44, "share_of_its_oxygens_on_Hf": 0.67}, "Tl": {"effective_coordination_number": 3.79, "oxygen_bond_angstrom": 2.695, "share_of_its_oxygens_on_Si": 0.5, "share_of_its_oxygens_on_Hf": 0.5}}, "Si_O_Si_bridges": 46, "oxygens_on_one_Si": 5, "O_O_bonds": 0}, "structure_from_the_learned_potentials": {"cell_angstrom": [10.5, 10.5, 30.0], "elements": "Si O Si O O O O Si Si Si O Si Si O O O O O Si O O O Si Si O O Si O O Si Si O Si O O O O O Si O O Si O O O O O Si Si O O O O Si Si O O O O O O Si Si O O O O Si O Si O O O Hf Hf O Hf Hf O Hf Hf O O O O O O O O O Hf Hf Hf O O O O O O O Hf Hf Hf Hf O O O O Hf O O O Hf O O Hf O O O O O Hf O O O O O Hf O O O O Hf O Hf Hf Hf Hf O O O O O Hf Tl Tl Tl O Tl O O O Lu O Tl Lu O Tl", "tags": "11111001000011011001110101010110000100111000010100101100000111001011101122211121121121111122211112121112121211111212221211212212111211111211122111111111111111", "positions_angstrom": [[6.554, 6.661, 10.145], [0.515, 10.287, 12.398], [3.323, 4.614, 12.48], [6.497, 1.762, 12.697], [7.44, 0.352, 10.438], [4.228, 0.771, 6.36], [3.615, 0.023, 8.714], [10.316, 6.418, 10.525], [8.544, 1.323, 6.476], [1.654, 8.799, 6.98], [7.317, 7.693, 6.457], [6.32, 3.353, 6.512], [7.982, 5.567, 12.443], [7.185, 2.982, 10.387], [10.498, 6.438, 8.901], [6.604, 5.534, 11.29], [8.817, 6.175, 11.018], [3.289, 8.769, 6.811], [4.272, 9.977, 7.33], [6.894, 8.115, 10.822], [0.088, 2.375, 11.358], [0.524, 8.024, 13.811], [1.027, 1.058, 6.191], [5.783, 3.0, 9.504], [3.034, 5.487, 8.377], [5.184, 1.696, 10.35], [7.544, 6.204, 7.1], [0.389, 7.804, 11.184], [8.376, 9.32, 8.34], [6.657, 1.596, 11.093], [6.088, 3.201, 13.417], [3.107, 3.1, 7.486], [0.102, 6.146, 7.321], [7.594, 2.522, 5.927], [7.888, 10.376, 6.06], [5.729, 2.974, 14.987], [9.104, 5.886, 6.793], [1.35, 9.315, 8.522], [1.09, 3.621, 10.951], [9.915, 0.127, 10.071], [0.624, 5.148, 11.181], [2.081, 4.222, 8.021], [1.308, 1.248, 7.797], [0.946, 4.78, 7.014], [2.177, 1.953, 5.413], [2.313, 3.409, 12.008], [8.712, 1.345, 8.12], [7.346, 8.341, 12.405], [7.343, 9.203, 7.06], [6.665, 4.953, 6.519], [8.851, 8.98, 12.448], [1.139, 9.95, 5.933], [6.309, 9.343, 13.089], [3.997, 5.605, 9.697], [8.544, 0.18, 9.244], [5.803, 9.532, 7.452], [6.145, 2.661, 7.99], [0.892, 7.412, 6.672], [7.179, 6.339, 8.678], [7.308, 4.206, 13.241], [1.462, 3.567, 9.381], [0.407, 0.792, 11.133], [2.012, 0.276, 8.908], [4.918, 3.121, 5.675], [3.346, 5.617, 11.19], [10.025, 1.533, 5.831], [1.875, 0.756, 10.424], [10.447, 8.715, 12.49], [4.842, 4.245, 9.61], [3.613, 2.255, 6.186], [4.957, 6.891, 9.668], [7.422, 6.939, 13.205], [1.989, 9.722, 22.738], [8.995, 8.05, 23.868], [0.256, 5.614, 22.26], [7.292, 6.449, 20.303], [9.061, 2.717, 21.718], [0.135, 5.723, 18.17], [9.004, 4.624, 22.766], [3.76, 5.107, 18.506], [5.499, 8.072, 20.136], [7.245, 6.805, 23.996], [1.768, 4.362, 18.328], [7.245, 1.149, 21.494], [5.493, 1.658, 23.442], [4.096, 3.536, 17.07], [7.231, 9.056, 20.58], [5.445, 10.08, 19.087], [9.0, 7.205, 18.231], [7.058, 1.783, 17.662], [3.736, 0.323, 23.275], [7.237, 0.322, 23.287], [5.492, 8.059, 23.862], [3.656, 8.924, 20.444], [3.745, 3.733, 21.151], [1.851, 9.857, 19.019], [0.14, 5.736, 16.185], [3.747, 9.245, 24.578], [8.815, 2.038, 19.737], [8.995, 1.654, 23.458], [0.164, 0.484, 19.46], [2.001, 2.474, 17.423], [3.57, 0.323, 19.537], [3.755, 5.617, 22.258], [3.718, 6.294, 20.209], [1.994, 1.658, 23.44], [5.801, 7.55, 18.281], [1.984, 7.151, 22.062], [7.345, 3.334, 18.997], [3.833, 1.166, 21.442], [0.158, 6.297, 20.298], [6.537, 5.734, 16.08], [1.999, 2.725, 21.617], [5.506, 4.631, 22.755], [8.679, 4.618, 18.214], [0.234, 0.32, 23.285], [5.486, 7.15, 22.056], [3.745, 6.803, 23.999], [0.38, 1.368, 17.703], [0.241, 9.24, 24.587], [0.152, 8.976, 20.556], [7.217, 0.388, 19.572], [7.234, 9.243, 24.587], [2.853, 5.354, 13.835], [2.004, 4.628, 22.757], [0.246, 6.799, 24.005], [7.29, 3.73, 21.115], [7.26, 5.615, 22.258], [0.181, 1.188, 21.448], [9.437, 5.32, 13.308], [1.859, 2.603, 15.516], [5.494, 9.723, 22.726], [5.287, 1.771, 16.719], [1.466, 7.228, 18.282], [7.158, 6.194, 17.88], [8.93, 7.98, 20.123], [5.457, 2.716, 21.664], [1.991, 8.054, 23.867], [2.058, 1.872, 19.726], [0.261, 3.701, 21.236], [8.936, 9.974, 18.959], [8.998, 7.147, 22.06], [8.989, 9.718, 22.741], [1.836, 7.968, 20.089], [4.364, 9.34, 11.442], [7.739, 0.15, 14.726], [4.939, 8.426, 15.334], [4.725, 3.866, 12.826], [0.472, 8.965, 16.612], [5.714, 2.133, 19.732], [3.567, 1.079, 17.608], [5.885, 4.722, 18.652], [4.623, 4.998, 15.508], [5.468, 0.219, 15.623], [8.908, 3.76, 15.426], [0.667, 5.964, 14.207], [3.733, 6.164, 16.954], [2.715, 1.135, 14.04]]}, "structure_after_r2SCAN": {"cell_angstrom": [10.5, 10.5, 30.0], "elements": "Si O Si O O O O Si Si Si O Si Si O O O O O Si O O O Si Si O O Si O O Si Si O Si O O O O O Si O O Si O O O O O Si Si O O O O Si Si O O O O O O Si Si O O O O Si O Si O O O Hf Hf O Hf Hf O Hf Hf O O O O O O O O O Hf Hf Hf O O O O O O O Hf Hf Hf Hf O O O O Hf O O O Hf O O Hf O O O O O Hf O O O O O Hf O O O O Hf O Hf Hf Hf Hf O O O O O Hf Tl Tl Tl O Tl O O O Lu O Tl Lu O Tl", "tags": "11111001000011011001110101010110000100111000010100101100000111001011101122211121121121111122211112121112121211111212221211212212111211111211122111111111111111", "positions_angstrom": [[6.56, 6.757, 10.117], [0.53, 10.288, 12.367], [3.241, 4.682, 12.313], [6.458, 1.966, 12.76], [7.506, 0.469, 10.483], [4.228, 0.771, 6.36], [3.615, 0.023, 8.714], [10.208, 6.458, 10.502], [8.544, 1.323, 6.476], [1.654, 8.799, 6.98], [7.317, 7.693, 6.457], [6.32, 3.353, 6.512], [7.818, 5.699, 12.437], [7.191, 3.066, 10.414], [10.498, 6.438, 8.901], [6.496, 5.652, 11.286], [8.686, 6.298, 10.956], [3.289, 8.769, 6.811], [4.272, 9.977, 7.33], [6.87, 8.236, 10.74], [0.013, 2.353, 11.32], [0.477, 7.978, 13.732], [1.027, 1.058, 6.191], [5.809, 3.04, 9.509], [3.034, 5.487, 8.377], [5.217, 1.741, 10.359], [7.544, 6.204, 7.1], [0.314, 7.84, 11.125], [8.376, 9.32, 8.34], [6.667, 1.684, 11.158], [5.84, 3.399, 13.372], [3.107, 3.1, 7.486], [0.102, 6.146, 7.321], [7.594, 2.522, 5.927], [7.888, 10.376, 6.06], [5.207, 3.385, 14.89], [9.104, 5.886, 6.793], [1.35, 9.315, 8.522], [0.949, 3.648, 10.9], [9.944, 0.083, 10.019], [0.452, 5.151, 11.148], [2.081, 4.222, 8.021], [1.308, 1.248, 7.797], [0.946, 4.78, 7.014], [2.177, 1.953, 5.413], [2.152, 3.499, 11.991], [8.712, 1.345, 8.12], [7.31, 8.514, 12.325], [7.343, 9.203, 7.06], [6.665, 4.953, 6.519], [8.827, 9.115, 12.412], [1.139, 9.95, 5.933], [6.227, 9.549, 12.896], [4.032, 5.658, 9.631], [8.544, 0.18, 9.244], [5.803, 9.532, 7.452], [6.145, 2.661, 7.99], [0.892, 7.412, 6.672], [7.179, 6.339, 8.678], [6.986, 4.492, 13.354], [1.413, 3.574, 9.361], [0.394, 0.779, 11.094], [2.012, 0.276, 8.908], [4.918, 3.121, 5.675], [3.244, 5.676, 11.043], [10.025, 1.533, 5.831], [1.872, 0.792, 10.412], [10.402, 8.727, 12.449], [4.898, 4.314, 9.542], [3.613, 2.255, 6.186], [4.959, 6.965, 9.611], [7.367, 7.127, 13.138], [1.232, 10.525, 22.304], [8.238, 8.854, 23.434], [-0.501, 6.417, 21.826], [6.508, 7.262, 19.859], [8.312, 3.526, 21.299], [-0.58, 6.428, 17.858], [8.248, 5.428, 22.332], [3.063, 5.75, 18.204], [4.734, 8.808, 19.691], [6.489, 7.609, 23.562], [1.077, 5.09, 18.11], [6.448, 1.976, 21.068], [4.736, 2.462, 23.009], [3.39, 4.057, 16.874], [6.403, 9.862, 20.133], [4.672, 11.014, 18.466], [8.327, 8.006, 17.84], [6.451, 2.475, 17.343], [2.979, 1.126, 22.841], [6.48, 1.126, 22.853], [4.736, 8.862, 23.428], [2.935, 9.724, 19.977], [2.987, 4.549, 20.669], [1.052, 10.627, 18.625], [-0.477, 6.244, 15.959], [2.991, 10.048, 24.144], [8.09, 2.818, 19.353], [8.239, 2.458, 23.024], [-0.616, 1.276, 19.012], [1.286, 3.293, 17.084], [2.768, 1.092, 19.095], [2.999, 6.421, 21.824], [3.081, 7.09, 19.782], [1.238, 2.462, 23.006], [5.086, 8.379, 17.809], [1.227, 7.955, 21.628], [6.627, 4.117, 18.574], [3.077, 1.97, 21.004], [-0.572, 7.128, 19.915], [5.929, 6.694, 15.661], [1.239, 3.523, 21.182], [4.749, 5.434, 22.321], [7.965, 5.416, 17.878], [-0.522, 1.124, 22.852], [4.729, 7.954, 21.622], [2.988, 7.607, 23.565], [-0.366, 2.202, 17.278], [-0.516, 10.044, 24.153], [-0.625, 9.783, 20.168], [6.468, 1.19, 19.158], [6.478, 10.047, 24.153], [2.843, 5.483, 13.647], [1.248, 5.432, 22.323], [-0.511, 7.603, 23.571], [6.535, 4.544, 20.672], [6.504, 6.418, 21.824], [-0.549, 1.999, 21.016], [9.24, 5.291, 13.196], [0.972, 3.752, 15.192], [4.738, 10.527, 22.292], [4.595, 2.196, 16.569], [0.781, 7.955, 17.895], [6.51, 7.023, 17.46], [8.164, 8.819, 19.704], [4.702, 3.511, 21.226], [1.235, 8.857, 23.433], [1.316, 2.651, 19.286], [-0.494, 4.51, 20.798], [8.168, 10.752, 18.576], [8.242, 7.951, 21.626], [8.232, 10.521, 22.307], [1.054, 8.783, 19.667], [4.236, 9.259, 11.469], [7.076, 0.084, 14.897], [3.71, 9.001, 15.574], [4.592, 3.831, 12.454], [-0.052, 9.296, 15.932], [4.94, 2.975, 19.273], [2.64, 1.685, 17.113], [5.206, 5.502, 18.096], [4.275, 5.46, 15.354], [4.835, 0.73, 15.408], [8.653, 3.739, 15.362], [0.474, 5.807, 14.181], [3.027, 6.665, 16.561], [1.977, 1.681, 14.119]]}, "run_times": ["melt and quench of 2 cells with the learned potential PET-MAD, 64 runs (158 atoms): 1,978 to 5,809 s each on 4 vCPUs (AMD EPYC, Intel Xeon).", "r²SCAN relaxation, 126 runs (158 atoms): 113 to 1,008 s each on 16 vCPUs (AMD EPYC, Intel Xeon).", "HSE06 single point, 3 runs (158 atoms): 393 to 486 s each on 16 vCPUs (AMD EPYC)."]}